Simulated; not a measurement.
{"formula": "Si", "space_group": "Fd-3m", "property": "electric field gradients and quadrupole couplings", "method": {"name": "r²SCAN", "program": "dft", "known_error": "In our tests on 74 crystals, 83 quadrupole couplings of various elements lay typically 10% from the measured ones, and within 25% four times in five, though small ones can be far off."}, "notes": ["The gradients are for atoms at rest. Vzz is the tensor's principal value of largest size. A site's number counts its element's sites in the structure's order.", "The remaining notes are on the crystal's structure and ground state.", "A crystal with this formula and space group has been made, but this one began from another, predicted structure, and needn't have the same arrangement of atoms.", "The gap in r²SCAN is typically 20 to 30% too narrow, by our tests."], "values": {"sites": {"Si1": {"Vzz_1e21_V_per_m2": 0.0}, "Si2": {"Vzz_1e21_V_per_m2": -0.37, "asymmetry": 0.0, "Vzz_axis": "along ⟨111⟩ (towards a neighbouring Si)"}, "Si3": {"Vzz_1e21_V_per_m2": 0.62, "asymmetry": 0.69, "Vzz_axis": "at 63° to its shortest bond (to Si)"}}}, "structure": {"origin_choice": 2, "cell": {"a": 14.684}, "sites": [["Si", "8a", 0.125, 0.125, 0.125], ["Si", "32e", 0.217, 0.217, 0.217], ["Si", "96g", 0.0675, 0.0675, 0.3705]], "relaxed_in": "r²SCAN", "starting_structure": "a calculated one from the Open Quantum Materials Database"}, "ground_state": {"method": "r²SCAN", "program": "dft", "energy_above_hull_meV_per_atom": 82, "magnetic_order": "none"}, "notes_on_the_results": {"notes": ["By Löwdin's projections, Si2's p orbital along the axis of Vzz holds 0.93 electrons, and the two across it 0.92 each on average; Si3's p orbital along the axis of Vzz holds 0.92 electrons, and the two across it 0.93 each on average. These counts move charge from anions to cations, so they compare only between sites with like neighbours, and to about 0.03 electron. In our tests an imbalance of under 0.2 electron followed the gradient poorly.", "The remaining notes are on the crystal's structure and ground state.", "Another structure of this formula, a measured one (COD 4104917) in space group Fd-3m too but with its atoms arranged differently, lies 82 meV per atom below the crystal."]}, "run_times": {"this_property": ["r²SCAN single point with electric field gradients (34 atoms, 4×4×4 k-mesh): 15 s on 4 vCPUs (AMD EPYC).", "r²SCAN single point (34 atoms, 4×4×4 k-mesh): 27 s on 4 vCPUs (AMD EPYC).", "Together these used 2.8 vCPU-minutes."]}}